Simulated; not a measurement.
{"formula": "MnSe", "space_group": "P4/nmm", "property": "refractive index and optical absorption", "method": {"name": "r²SCAN+rVV10 by independent particles, moved to HSE06's gap, without excitons, local fields, phonons or spin–orbit coupling", "program": "dft", "known_error": "We have no test on magnets, and in our tests on 54 other crystals with direct gaps over 1.2 eV, it missed the refractive index measured below the gap by 3% on average."}, "notes": ["In a magnet one shift for all transitions is crude, and those within an ion's own shell, which colour many such crystals, are missing. Local fields would lower the index and the absorption most for light polarised perpendicular to its layers. In our tests on four layered semiconductors, that index less the one within the layers was 0.2 to 0.6 too high, so a large birefringence may be half the real one, and a small one many times too small or of the wrong sign.", "The onsets share the error of HSE06's gap. In our tests on eight chalcogenides of divalent manganese, HSE06 missed the measured gap by 0.3 eV on average, and was about 1 eV too narrow in the one oxide.", "The remaining notes are on the crystal's structure and ground state.", "Without a U, the gap in r²SCAN+rVV10 of a compound with moments on an open d shell can be several times too narrow.", "r²SCAN+rVV10 can choose the wrong magnetic order, or give one to a crystal that really has none."], "caution": "The crystal's structure or ground state is in some doubt; see the notes after the results.", "values": {"refractive_index_at_long_wavelengths": 2.51, "electronic_permittivity": 6.32, "refractive_index_at_589_nm": 2.72, "refractive_index_at_589_nm_by_polarisation": {"across c": 2.85, "along c": 2.47}, "birefringence_at_long_wavelengths": 0.282, "birefringence_at_589_nm": 0.38, "abbe_number": 8.3, "onset_of_direct_absorption_at_1_per_μm_eV": 3.05, "onset_above_band_gap_eV": 0.48, "onset_of_direct_absorption_at_10_per_μm_eV": 3.24, "direct_absorption_at_589_nm_per_μm": 0, "efficiency_of_an_ideal_solar_cell_0.5_μm_thick_by_direct_absorption_percent": 3.3}, "measured": ["Measured on MnSe (α, Fm-3m): electronic permittivity 8 (between 0.1 and 1.0 eV, infrared reflectivity dispersion analysis).", "Measured on MnSe (cubic, Fm-3m): refractive index 2.697.", "Measured on MnSe (Fm-3m): refractive index 3.12 (at 589 nm)."], "structure": {"origin_choice": 2, "cell": {"a": 4.218, "c": 5.204}, "sites": [["Mn", "2a", 0.75, 0.25, 0], ["Se", "2c", 0.25, 0.25, 0.2668]], "relaxed_in": "r²SCAN+rVV10", "starting_structure": "a calculated one from the Materials Project"}, "ground_state": {"method": "r²SCAN+rVV10", "program": "dft", "energy_above_hull_meV_per_atom": 53, "magnetic_order": "antiferromagnetic"}, "notes_on_the_results": {"notes": ["Every transition is moved up by 0.79 eV, which makes the least direct gap 3.01 eV, as in HSE06. The band gap in HSE06 is 2.58 eV, and without phonons nothing is absorbed between the two.", "The transition across r²SCAN+rVV10's least direct gap, at Γ, is forbidden or nearly so: its Kane energy 2|p|²/m is under 0.01 eV. The first transition at that point whose mean Kane energy is 1 eV or more lies 0.04 eV higher.", "Some polarisation reaches 1 per μm at 3.05 eV, and at 3.17 eV all of them do, a spread of 0.12 eV. By axis, it is first reached at 3.05 eV across c and 3.17 eV along c.", "Up to 10 eV, the mean ε₂, smoothed by 0.1 eV, has 5 peaks, of which the lowest in energy and the most prominent are 10 at 3.6 eV, 7.7 at 4.3 eV, 6.1 at 5.8 eV and 7.2 at 8.7 eV.", "Sunlight (AM1.5G) offers 5.3 mA/cm² above the band gap of 2.58 eV, of which a film 500 nm thick on a mirror, with no reflection at its front, absorbs 1.6 by direct transitions. With only the radiative loss of a perfect absorber with that gap, a film's efficiency would be 3.3%. With so indirect a gap a real film also absorbs with a phonon's help, as silicon does, and could be far more efficient.", "The remaining notes are on the crystal's structure and ground state.", "The crystal's relaxation moved far from the starting structure.", "The crystal lies 53 meV per atom above another structure of this formula, one from the Materials Project in space group P6_3/mmc."]}, "run_times": {"this_property": ["HSE06 single point with band energies (4 atoms, 72 k-points, bands at 3 k-points, spin-polarised): 17 s on 16 vCPUs (AMD EPYC).", "r²SCAN+rVV10 single point with independent-particle optics (4 atoms, 512 k-points, 59 bands, k·p interpolation between the k-points, spin-polarised): 72 s on 4 vCPUs (Intel Xeon).", "r²SCAN+rVV10 single point with independent-particle optics (4 atoms, 512 k-points, 1 k-point for the optics, 18 empty bands, spin-polarised): 47 s on 4 vCPUs (Intel Xeon).", "Together these used 12 vCPU-minutes."]}}